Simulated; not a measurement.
{"formula": "La3CrWO6S3", "space_group": "P6_3/m", "property": "infrared spectrum", "method": {"name": "r²SCAN, from the harmonic vibrations at Γ and the Born charges, with those charges from Berry phases, and with the electronic permittivity in HSE06", "program": "dft", "known_error": "In our tests of r²SCAN on 200 measured infrared and Raman lines of 41 crystals, half of the frequencies were within 1.6% and nine in ten within 7%, soft ones worst, but no intensity was compared with a measurement; none of those tests was on a magnet."}, "notes": ["By symmetry, the optical modes are 7Ag + 5E1g + 8E2g, seen in Raman spectra alone; 6Au + 8E1u, seen in infrared spectra alone; and 6Bg + 8Bu + 6E2u, seen in neither.", "Only a few kinds of bond are examined in naming a mode's motion, so it may also stretch others.", "The lines are at their harmonic, transverse frequencies. Stability away from Γ wasn't calculated. Intensities are areas, averaged over directions and for a mole of the formula as it's written. A relative one has the largest as 100, and is null where symmetry forbids the line. Brackets give the direction of the field that is absorbed. Only the main shares of the kinetic energy are given.", "The values leave out spin–orbit coupling.", "The remaining notes are on the crystal's structure and ground state.", "r²SCAN can choose the wrong magnetic order, or give one to a crystal that really has none."], "caution": "Some of these results are doubtful; see the notes after them.", "values": {"infrared_active_lines": 14, "strongest_line_cm-1": 327, "its_intensity_km_per_mol": 2392, "total_intensity_km_per_mol": 12484, "highest_polar_longitudinal_frequency_cm-1": 642, "lines": [{"frequency_cm-1": 79, "symmetry": "Bg", "relative_intensity": null, "raman_active": false, "kinetic_energy": "La 49%, W 45%"}, {"frequency_cm-1": 83, "symmetry": "E2u", "relative_intensity": null, "raman_active": false, "kinetic_energy": "La 88%"}, {"frequency_cm-1": 95, "symmetry": "Ag", "relative_intensity": null, "raman_active": true, "kinetic_energy": "La 93%"}, {"frequency_cm-1": 96, "symmetry": "Au (∥ c)", "relative_intensity": 2, "raman_active": false, "kinetic_energy": "S 41%, Cr 33%"}, {"frequency_cm-1": 96, "symmetry": "E2g", "relative_intensity": null, "raman_active": true, "kinetic_energy": "La 86%"}, {"frequency_cm-1": 99, "symmetry": "Bu", "relative_intensity": null, "raman_active": false, "kinetic_energy": "La 94%"}, {"frequency_cm-1": 109, "symmetry": "E1u (⊥ c)", "relative_intensity": 4, "raman_active": false, "kinetic_energy": "La 75%"}, {"frequency_cm-1": 113, "symmetry": "E2g", "relative_intensity": null, "raman_active": true, "kinetic_energy": "La 65%, W 28%"}, {"frequency_cm-1": 117, "symmetry": "E1g", "relative_intensity": null, "raman_active": true, "kinetic_energy": "La 95%"}, {"frequency_cm-1": 130, "symmetry": "Bg", "relative_intensity": null, "raman_active": false, "kinetic_energy": "O 50%, La 34%, W 16%", "motion": "stretches La–O"}, {"frequency_cm-1": 133, "symmetry": "Au (∥ c)", "relative_intensity": 17, "raman_active": false, "kinetic_energy": "La 38%, O 35%, W 20%", "motion": "stretches La–O"}, {"frequency_cm-1": 134, "symmetry": "E1u (⊥ c)", "relative_intensity": 21, "raman_active": false, "kinetic_energy": "S 36%, La 30%, Cr 24%"}, {"frequency_cm-1": 150, "symmetry": "Bu", "relative_intensity": null, "raman_active": false, "kinetic_energy": "La 71%, O 20%", "motion": "stretches La–O"}, {"frequency_cm-1": 153, "symmetry": "E1u (⊥ c)", "relative_intensity": 38, "raman_active": false, "kinetic_energy": "La 41%, W 39%"}, {"frequency_cm-1": 166, "symmetry": "E2g", "relative_intensity": null, "raman_active": true, "kinetic_energy": "La 46%, W 41%"}, {"frequency_cm-1": 167, "symmetry": "Ag", "relative_intensity": null, "raman_active": true, "kinetic_energy": "La 77%, S 22%"}, {"frequency_cm-1": 193, "symmetry": "Ag", "relative_intensity": null, "raman_active": true, "kinetic_energy": "S 69%, La 29%"}, {"frequency_cm-1": 194, "symmetry": "E1g", "relative_intensity": null, "raman_active": true, "kinetic_energy": "O 97%", "motion": "turns WO₆ groups"}, {"frequency_cm-1": 199, "symmetry": "E2u", "relative_intensity": null, "raman_active": false, "kinetic_energy": "Cr 66%, S 28%"}, {"frequency_cm-1": 217, "symmetry": "Bu", "relative_intensity": null, "raman_active": false, "kinetic_energy": "S 61%, Cr 30%"}, {"frequency_cm-1": 222, "symmetry": "E2u", "relative_intensity": null, "raman_active": false, "kinetic_energy": "O 83%", "motion": "turns WO₆ groups"}, {"frequency_cm-1": 224, "symmetry": "Bu", "relative_intensity": null, "raman_active": false, "kinetic_energy": "S 67%"}, {"frequency_cm-1": 238, "symmetry": "E1u (⊥ c)", "relative_intensity": 7, "raman_active": false, "kinetic_energy": "S 96%"}, {"frequency_cm-1": 240, "symmetry": "Au (∥ c)", "relative_intensity": 11, "raman_active": false, "kinetic_energy": "O 68%, W 20%", "motion": "bends WO₆ groups"}, {"frequency_cm-1": 241, "symmetry": "E2g", "relative_intensity": null, "raman_active": true, "kinetic_energy": "S 96%"}, {"frequency_cm-1": 248, "symmetry": "E1g", "relative_intensity": null, "raman_active": true, "kinetic_energy": "S 97%"}, {"frequency_cm-1": 256, "symmetry": "Bg", "relative_intensity": null, "raman_active": false, "kinetic_energy": "O 71%", "motion": "bends WO₆ groups"}, {"frequency_cm-1": 273, "symmetry": "Ag", "relative_intensity": null, "raman_active": true, "kinetic_energy": "O 95%", "motion": "turns WO₆ groups"}, {"frequency_cm-1": 273, "symmetry": "Bu", "relative_intensity": null, "raman_active": false, "kinetic_energy": "O 67%, S 19%", "motion": "turns WO₆ groups"}, {"frequency_cm-1": 282, "symmetry": "E2u", "relative_intensity": null, "raman_active": false, "kinetic_energy": "S 68%, Cr 27%", "motion": "stretches Cr–S"}, {"frequency_cm-1": 283, "symmetry": "E2g", "relative_intensity": null, "raman_active": true, "kinetic_energy": "S 96%", "motion": "stretches Cr–S"}, {"frequency_cm-1": 284, "symmetry": "Au (∥ c)", "relative_intensity": 45, "raman_active": false, "kinetic_energy": "Cr 53%, S 42%", "motion": "stretches Cr–S"}, {"frequency_cm-1": 322, "symmetry": "E2u", "relative_intensity": null, "raman_active": false, "kinetic_energy": "O 97%", "motion": "bends WO₆ groups"}, {"frequency_cm-1": 323, "symmetry": "Bg", "relative_intensity": null, "raman_active": false, "kinetic_energy": "S 91%"}, {"frequency_cm-1": 327, "symmetry": "Au (∥ c)", "relative_intensity": 100, "raman_active": false, "kinetic_energy": "O 76%, W 21%", "motion": "bends WO₆ groups"}, {"frequency_cm-1": 332, "symmetry": "E1u (⊥ c)", "relative_intensity": 60, "raman_active": false, "kinetic_energy": "Cr 48%, S 33%", "motion": "stretches Cr–S"}, {"frequency_cm-1": 342, "symmetry": "Bu", "relative_intensity": null, "raman_active": false, "kinetic_energy": "Cr 56%, S 44%", "motion": "stretches Cr–S"}, {"frequency_cm-1": 343, "symmetry": "Ag", "relative_intensity": null, "raman_active": true, "kinetic_energy": "S 97%", "motion": "stretches Cr–S"}, {"frequency_cm-1": 346, "symmetry": "Bg", "relative_intensity": null, "raman_active": false, "kinetic_energy": "O 70%, W 21%", "motion": "bends WO₆ groups"}, {"frequency_cm-1": 349, "symmetry": "E1g", "relative_intensity": null, "raman_active": true, "kinetic_energy": "O 97%", "motion": "bends WO₆ groups"}, {"frequency_cm-1": 380, "symmetry": "E1u (⊥ c)", "relative_intensity": 74, "raman_active": false, "kinetic_energy": "O 72%", "motion": "bends WO₆ groups"}, {"frequency_cm-1": 426, "symmetry": "E2g", "relative_intensity": null, "raman_active": true, "kinetic_energy": "O 88%", "motion": "bends WO₆ groups"}, {"frequency_cm-1": 471, "symmetry": "E2g", "relative_intensity": null, "raman_active": true, "kinetic_energy": "O 98%", "motion": "bends WO₆ groups"}, {"frequency_cm-1": 503, "symmetry": "E1u (⊥ c)", "relative_intensity": 33, "raman_active": false, "kinetic_energy": "O 90%", "motion": "bends WO₆ groups"}, {"frequency_cm-1": 504, "symmetry": "E2u", "relative_intensity": null, "raman_active": false, "kinetic_energy": "O 100%", "motion": "stretches W–O antisymmetrically"}, {"frequency_cm-1": 543, "symmetry": "E1g", "relative_intensity": null, "raman_active": true, "kinetic_energy": "O 100%", "motion": "stretches W–O antisymmetrically"}, {"frequency_cm-1": 546, "symmetry": "Ag", "relative_intensity": null, "raman_active": true, "kinetic_energy": "O 100%", "motion": "bends WO₆ groups"}, {"frequency_cm-1": 573, "symmetry": "Au (∥ c)", "relative_intensity": 34, "raman_active": false, "kinetic_energy": "O 98%", "motion": "stretches W–O antisymmetrically"}, {"frequency_cm-1": 581, "symmetry": "Bu", "relative_intensity": null, "raman_active": false, "kinetic_energy": "O 99%", "motion": "bends WO₆ groups"}, {"frequency_cm-1": 585, "symmetry": "E1u (⊥ c)", "relative_intensity": 75, "raman_active": false, "kinetic_energy": "O 95%", "motion": "stretches W–O antisymmetrically"}, {"frequency_cm-1": 601, "symmetry": "Bg", "relative_intensity": null, "raman_active": false, "kinetic_energy": "O 97%", "motion": "stretches W–O antisymmetrically"}, {"frequency_cm-1": 632, "symmetry": "E2g", "relative_intensity": null, "raman_active": true, "kinetic_energy": "O 92%", "motion": "stretches W–O antisymmetrically"}, {"frequency_cm-1": 766, "symmetry": "Bu", "relative_intensity": null, "raman_active": false, "kinetic_energy": "O 100%", "motion": "stretches W–O symmetrically"}, {"frequency_cm-1": 770, "symmetry": "Ag", "relative_intensity": null, "raman_active": true, "kinetic_energy": "O 100%", "motion": "stretches W–O symmetrically"}]}, "structure": {"cell": {"a": 9.455, "c": 5.553}, "sites": [["La", "6h", 0.4081, 0.0889, 0.25], ["Cr", "2b", 0, 0, 0], ["W", "2c", "1/3", "2/3", 0.25], ["O", "12i", 0.1631, 0.5284, 0.0265], ["S", "6h", 0.0442, 0.8199, 0.25]], "relaxed_in": "r²SCAN", "starting_structure": "a calculated one from the Materials Project"}, "ground_state": {"method": "r²SCAN", "program": "dft", "energy_above_hull_meV_per_atom": 0, "magnetic_order": "antiferromagnetic"}, "notes_on_the_results": {"notes": ["The field's k-mesh was a little too coarse. So HSE06's response is corrected by half of the change that PBEsol+U shows from that mesh to a converged one, since HSE06's electronic permittivity changed by about that share in our tests. Uncorrected, the mean electronic permittivity is 5.70. In our tests HSE06's electronic permittivity was 5% below the measured one in MnO, and 7 to 25% below PBEsol+U's in four oxides.", "The Born charges, as means over directions and each element's atoms, are 4.63 for La, 2.10 for Cr, 6.65 for W, −2.73 for O and −2.08 for S. A line's dipole needn't follow from the mean Born charges, since their principal values run from 1.57 to 3.17 for Cr, from −3.75 to −1.84 for O and from −2.47 to −1.53 for S.", "The remaining notes are on the crystal's structure and ground state.", "Without a U, the gap in r²SCAN of a compound with moments on an open d shell can be several times too narrow."]}, "run_times": {"this_property": ["r²SCAN finite-difference Γ-point phonons with their ground state (28 atoms, 45 k-points, spin-polarised): 19 min on 16 vCPUs (AMD EPYC).", "r²SCAN single point with Berry-phase polarisation, 19 runs (28 atoms, 54 k-points, spin-polarised): 91 s to 4.1 min each on 16 vCPUs (AMD EPYC), summing to 64 min.", "HSE06 single point (28 atoms, 16 k-points, spin-polarised): 76 s on 16 vCPUs (AMD EPYC).", "HSE06 DFPT permittivity and Born charges with their ground state (28 atoms, 16 k-points, spin-polarised): 28 min on 32 vCPUs (AMD EPYC).", "PBEsol+U single point (28 atoms, 36 k-points, spin-polarised): 26 s on 4 vCPUs (AMD EPYC).", "PBEsol+U single point (28 atoms, 112 k-points, spin-polarised): 21 s on 16 vCPUs (AMD EPYC).", "PBEsol+U single point with band energies, 2 runs (28 atoms, 112 k-points, spin-polarised): 35 s (bands at 35 k-points) and 39 s (bands at 59 k-points) on 16 vCPUs (AMD EPYC).", "PBEsol+U DFPT permittivity and Born charges with their ground state (28 atoms, 16 k-points, spin-polarised): 4.2 min on 16 vCPUs (AMD EPYC).", "PBEsol+U DFPT permittivity and Born charges with their ground state (28 atoms, 45 k-points, 288-point k-mesh for the field's response in a reduced basis, spin-polarised): 11 min on 32 vCPUs (Intel Xeon).", "Together these used 45 vCPU-hours."]}}